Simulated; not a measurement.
{"formula": "RhPSe", "space_group": "P2_13", "property": "point defect", "of": {"defect": "I on Se's site"}, "method": {"name": "HSE06 supercell at one k-point, with the atoms held where r²SCAN left them after a search in PBEsol, and corrected for its size", "program": "VASP 6.6.1, with our DFT code for the band gap and the permittivities, and pydefect 0.10.1 for the correction", "known_error": "Twenty donors' levels were 0.13 eV from measured ones on average, but the eight deeper than 0.1 eV were 0.3 off and the worst 1.2."}, "notes": ["Charges from +1 to −1 were calculated, in a supercell of 48 atoms whose images lie 10.1 Å apart. There, at one mean-value k-point, away from Γ, VASP relaxed ten defect structures with PBEsol, and then, with r²SCAN, the best at each charge that the defect held. A relaxation stops, often at its first step in the second functional, once it is predicted to gain under 4 meV more in the first or 8 meV in the second, and that gain is counted. One that runs out of steps may have up to 50 meV left. The size correction (after Kumagai and Oba) uses a static permittivity of 20.", "Only the nearest neighbours are listed, so longer bonds may be left out.", "A shallow level's depth isn't the hybrid's own, since the model takes its mass and permittivity from the study in r²SCAN.", "The remaining notes are on the crystal's structure and ground state.", "A real form can lie above another if it is made at high pressure or temperature. DFT can also misrank two forms, as r²SCAN puts rutile above anatase, and hcp Co above bcc.", "The gap in r²SCAN is typically 20 to 30% too narrow, by our tests."], "caution": "Some of these results are doubtful; see the notes after them.", "values": {"host_band_gap_eV": 1.85, "stable_charges": [1, 0], "further_charges_may_be_stable": true, "transition_levels": [{"charges": "+1/0", "above_valence_band_eV": 1.83, "below_conduction_band_eV": 0.02, "kind": "shallow donor"}]}, "structure": {"cell": {"a": 5.826}, "sites": [["Rh", "4a", 0.0138, 0.0138, 0.0138], ["P", "4a", 0.6135, 0.6135, 0.6135], ["Se", "4a", 0.3847, 0.3847, 0.3847]], "relaxed_in": "r²SCAN", "starting_structure": "a calculated one from the Materials Project"}, "ground_state": {"method": "r²SCAN", "program": "our DFT code", "energy_above_hull_meV_per_atom": 20, "magnetic_order": "none"}, "notes_on_the_results": {"notes": ["VASP then ran HSE06 on two of the defect's structures and on the perfect cell, with the atoms held. Those are the states that were stable in r²SCAN or might become so, and the hybrid hasn't tested any other charge. The valence-band top is the perfect cell's highest level, moved by r²SCAN's step from its k-point to the true top, and the gap of 1.8 eV is HSE06's by our DFT code.", "As the Fermi level rises through the gap, the defect's charge goes from +1 to 0. (+1/0) is shallow: no deeper state of its electron was found, and a hydrogen-like model with a calculated band mass of 0.48 free-electron masses binds it by roughly 0.016 eV. No negative state was found to be stable in the gap.", "Counting from the valence-band top, the study from r²SCAN's energies, in the same gap, has (+1/0) shallow, about 0.016 eV from the conduction-band bottom by a hydrogen-like model.", "At a charge of +1, it has 1 P at 2.50 Å and 3 Rh at 2.57 Å, where Se had 1 P at 2.31 Å and 3 Rh at 2.51 Å.", "In HSE06 some of the charge is in a band at a charge of 0, so that state is left out.", "This method can miss carriers that trap themselves on low-spin Co in its oxides, so it may miss one on Rh here, and a shallow level may in truth be deep. At a charge of −1 the extra electrons spread widely from each of the search's usual starting structures that settled in PBEsol, whose conduction band lies too low. So four distorted starting structures were relaxed again at a k-point where that band lies 0.13 eV higher. None gave a settled structure with those electrons localised in the gap. A DX centre isn't ruled out.", "These further numbers aren't settled. A state at a charge of 0 isn't counted, since some of the charge is in a band. If it is counted, then by HSE06's own states, at +1 and 0, (+1/0) lies 0.19 eV below the conduction-band bottom. The energy of so spread an electron depends on the cell. At its one k-point, the perfect crystal's lowest empty level lies 0.11 eV above the conduction-band bottom, and the electron gains up to 0.17 eV by exchange with itself.", "The remaining notes are on the crystal's structure and ground state.", "The crystal lies 20 meV per atom above another structure of this formula, one from Alexandria in space group Pca2_1."]}, "run_times": {"this_property": ["Our DFT code, r²SCAN single point (12 atoms, 54 k-points): 7 s on 4 vCPUs (AMD EPYC).", "Our DFT code, HSE06 single point with band energies (12 atoms, 5×5×5 k-mesh, bands at 3 k-points): 1.7 min on 16 vCPUs (AMD EPYC).", "Our DFT code, r²SCAN single point with band energies (12 atoms, 5×5×5 k-mesh, bands at 4 k-points): 11 s on 4 vCPUs (AMD EPYC).", "Our DFT code, r²SCAN DFPT Γ-point phonons, permittivity and Born charges with their ground state (12 atoms, 5×5×5 k-mesh, further k-points of its own for the field's response): 39 s on 16 vCPUs (AMD EPYC).", "pydefect, finite-size charge corrections, 11 runs: 2 to 3 s each on 4 vCPUs, summing to 28 s.", "Its runs, timed or not, include those on the perfect crystal, and the semilocal search for the defect's structures."]}}